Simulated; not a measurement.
{"film": "amorphous Ga–Zn oxide (Ga:Zn = 1:2)", "defect": "an oxygen vacancy", "method": "Plane-wave PAW DFT in VASP 6.6.1, with the potentials In_d, Ga_d_GW, Zn, O and H, at 450 eV, in a periodic amorphous cell of about 72 metal atoms, made self-consistent at the one k-point (¼, ¼, ¼). Each run begins with a rough one in PBEsol, which in a charged cell gives a BRMIX warning, as it starts from neutral atoms. Every run is a single point at a structure that r²SCAN relaxed in our DFT code, in a cell that a learned potential had quenched. A defect's structure is a minimum from a search about one site. It needn't be the lowest there, nor its charge the stable one. The cell has one defect for about 100 O, and a uniform background cancels any charge. Its O are matched to the perfect film's by the least movement, which also names any vacant site, and a distance from the defect is from the nearest of that site and its H. r²SCAN and LAK are meta-GGAs, and HSE06 is a screened hybrid. A quadrupole coupling, as NMR sees it, is C_Q = eQV_zz/h, where V_zz is the largest principal value in size of the electric field gradient at the nucleus, with the atoms at rest and no spin. η is that tensor's asymmetry, from 0 to 1, and near 1 the sign of C_Q means little. Q is 2.85783 for ²H, −25.58 for ¹⁷O, 772 for ¹¹⁵In, 107 for ⁷¹Ga and 122 for ⁶⁷Zn, in mb (Pyykkö, Mol. Phys. 116, 1328, 2018), the last good to 8%. The cores are frozen, so their polarisation is left out. The atoms described are any H, any hydroxyl's O, the nearest metal to any H on metal and, where electrons are trapped, the nearby metal or pair of metals whose spheres gain most s electrons in r²SCAN. Beside an H, those must also match the metals that hold the electrons in our DFT code. If that leaves no O or no metal, the most changed one is added, which is that within 4 Å whose 1s level the defect moves most, up or down. In, Ga and Zn count as bonded to O within 2.65, 2.35 and 2.5 Å, and to H within 2.45, 2.2 and 2.25, and H to O within 1.3.", "film's_making": "The film is modelled by 7 cubic, periodic and stoichiometric cells of 156 atoms, with no surface and no hydrogen of their own. A learned potential cooled each from a melt, at 30 K/ps from 1,900 to 700 K, at no pressure. Most compositions were cooled more slowly, but those like this one then tend to crystallise. 1 more of this film's cells was dropped for beginning to crystallise. r²SCAN relaxed the cells to zero pressure, though a cube keeps a shear stress of about 1 GPa, and aged them: it put a vacancy (neutral, and +2) or a proton at each O, or a hydride beside each metal atom, relaxed, undid that and relaxed again, and kept any form that was over 0.04 eV lower with no O–O or metal–metal bond. A wider search can still find lower ones. A sputtered or ALD film isn't made so, and its structure may differ.", "known_errors": "Against PySCF's r²SCAN with all electrons in 11 small molecules, the gradients at In, Ga and Zn were on average 10 to 12% too small with the usual potentials, and 2 to 4% with semicore ones, which free the next s and p shells. With either they were about 4% too small at O, and 3% too large at H. In four cells of amorphous InGaZnO₄, semicore potentials raised In's by 10%, Ga's by 9% and Zn's by 4%. No value here is corrected for that. In five defects' cells with the usual potentials, a cutoff of 600 eV or four k-points moved an element's in r²SCAN by under 1% on average. No larger cell was tried, and no second code has repeated a film.", "lab_check": "Against seven measured couplings of Zn, Ga and O in crystalline oxides and hydroxides, r²SCAN's median miss was 20%, which misses our bar of 15%, LAK's 20% and HSE06's 18%. r²SCAN's were 20 to 26% too small at three Ga, 43% at the one Zn, and up to 17% too large at three O. With semicore potentials, which we tried afterwards, its median miss was 18%. We found none at In or H, or in a film.", "series": "Quadrupole couplings: oxygen vacancies in amorphous Ga–Zn oxide (Ga:Zn = 1:2)", "cell": {"name": "cell 6, site 126", "atoms_with_no_defect": "Ga24 Zn48 O84", "side_Å": 12.54, "film's_density_g/cm³": 5.14}, "charge": "+2", "metals_about_the_vacant_site_in_the_perfect_film": "GaZn3", "atoms_within_4_Å_of_the_defect_or_described_below,_by_their_numbers_in_this_cell,_xyz_in_Å": "the vacant site: 0.00 0.00 0.00; O 101: 1.90 -0.53 -0.05; Ga 13: 1.50 1.02 -1.05; Zn 59: 0.73 -2.18 -0.10; Zn 63: -0.70 1.10 2.03; O 153: -0.31 1.83 -1.65; Zn 62: -2.06 0.77 -1.20; O 136: -2.15 1.34 0.68; O 120: -2.07 -1.19 -1.19; O 116: 0.89 0.28 2.63; Zn 27: 2.62 -0.07 1.78; O 112: 1.82 0.31 -2.71; O 111: 0.92 -2.61 -1.91; O 103: 2.28 2.51 -0.37; O 132: 0.62 -3.06 1.53; Zn 39: 0.14 1.14 -3.50; O 105: -0.37 3.09 2.06; Zn 57: 0.84 -1.63 3.37; Zn 25: -3.42 0.36 1.83; Zn 30: -1.77 -1.75 -3.01; Zn 38: 1.38 3.48 1.13; Zn 66: 3.48 -1.82 -0.52", "nuclei": [{"nucleus": "¹⁷O of atom 153", "is": "the most changed O within 4 Å", "neighbours_(and_how_many_O_each_metal_has)": "Ga at 1.96 Å (4 O), Zn at 2.02 Å (4 O), Ga at 2.07 Å (4 O), Zn at 2.10 Å (4 O)", "from_the_defect_Å": 2.48, "in_the_perfect_film": "Ga at 1.82 Å (4 O), Zn at 1.91 Å (4 O), Zn at 1.97 Å (4 O)", "moved_from_there_Å": 0.43, "in_the_perfect_film_in_r²SCAN": {"C_Q_MHz": 3.79, "η": 0.86}, "C_Q_MHz": {"r²SCAN": -3.67, "LAK": -3.59, "HSE06": -3.8}, "η": {"r²SCAN": 0.22, "LAK": 0.24, "HSE06": 0.2}}, {"nucleus": "⁶⁷Zn of atom 59", "is": "the most changed metal within 4 Å", "neighbours": "O at 1.85, 1.87 and 2.02 Å; nearest metal Zn at 2.80 Å", "from_the_defect_Å": 2.31, "in_the_perfect_film": "O at 1.92, 1.97, 1.97 and 2.12 Å; nearest metal Ga at 2.79 Å", "moved_from_there_Å": 0.41, "in_the_perfect_film_in_r²SCAN": {"C_Q_MHz": 27.2, "η": 0.41}, "C_Q_MHz": {"r²SCAN": 46.1, "LAK": 46.8, "HSE06": 47.1}, "η": {"r²SCAN": 0.76, "LAK": 0.74, "HSE06": 0.81}}], "other_atoms_within_4_Å": {"columns": "the atom (and its neighbours), its distance from the defect in Å, C_Q in MHz in the perfect film in r²SCAN, the same here in r²SCAN, LAK and HSE06, and η here in r²SCAN", "rows": ["O 101 (GaZn3) 1.97 -2.77 -4.05 -3.93 -4.20 0.63", "Ga 13 (4 O) 2.10 17.8 29.4 29.4 30.5 0.84", "Zn 63 (4 O, was 5 O) 2.42 -22.0 -23.7 23.9 -25.1 1.00", "Zn 62 (4 O) 2.51 17.4 24.7 25.2 25.1 0.41", "O 136 (Zn4) 2.62 -1.55 -1.68 -1.55 -1.72 0.60", "O 120 (GaZn2) 2.67 4.60 3.04 2.80 3.17 0.66", "O 116 (Zn4) 2.79 -0.87 -1.88 -1.78 -1.92 0.34", "Zn 27 (4 O) 3.17 -13.6 -16.7 -17.0 -17.4 0.45", "O 112 (GaZn3) 3.28 -3.68 -3.68 -3.51 -3.81 0.15", "O 111 (GaZn2) 3.36 4.84 4.71 4.35 4.89 0.29", "O 103 (GaZn2) 3.41 4.32 4.70 4.49 4.84 0.53", "O 132 (Zn4) 3.48 3.86 4.15 3.92 4.25 0.26", "Zn 39 (4 O) 3.68 22.1 20.0 20.5 20.3 0.83", "O 105 (Zn4) 3.74 2.87 2.56 2.50 2.58 0.17", "Zn 57 (5 O) 3.83 -22.5 -24.4 -24.9 -25.2 0.33", "Zn 25 (4 O, was 5 O) 3.89 15.4 -21.0 -21.3 -21.9 0.42", "Zn 30 (4 O) 3.91 23.5 26.7 27.2 27.2 0.45", "Zn 38 (4 O) 3.91 -10.8 -9.2 -9.3 -9.5 0.24", "Zn 66 (4 O) 3.96 -16.5 -12.6 -12.8 -13.0 0.13"]}, "run_times": ["r²SCAN ground state, with core levels and field gradients, in VASP, 2 runs (155 to 156 atoms): 522 to 589 s each on 16 vCPUs (AMD EPYC, Intel Xeon).", "LAK ground state, with core levels and field gradients, in VASP (155 atoms): 376 s on 16 vCPUs (Intel Xeon).", "HSE06 ground state, with core levels and field gradients, in VASP (155 atoms): 2,698 s on 16 vCPUs (AMD EPYC)."]}